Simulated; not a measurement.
{"subject": "2H-MoS₂ with O on 1% of the S sites (3.7×10²⁰ cm⁻³)", "series": ["Dopants on 1% of the S sites of 2H-MoS₂ (3.7×10²⁰ cm⁻³)", "O on S in 2H-MoS₂"], "host": {"name": "2H-MoS₂", "space_group": "P6_3/mmc", "conventional_vectors_ang": {"a": [3.173, 0.0, 0.0], "b": [-1.587, 2.748, 0.0], "c": [0.0, 0.0, 12.436]}, "about": "Its lattice was relaxed beforehand in our DFT code, with r²SCAN+rVV10. It's the bulk layered crystal, and not a monolayer. Where the cell has several layers, only one holds a dopant.", "conduction_edge_at": "0.53 of the way from Γ to K", "valence_edge_at": "Γ"}, "cell": {"about": "One neutral dopant in a periodic cell with the undoped lattice, so the dopants form an ordered array, all of them substitutional, with no pairs, clusters or compensating defects. It doesn't show whether so much can be dissolved, or how much of it would be active in a real sample. In particular, one neutral dopant can't form a negative DX centre by taking another's electron.", "formula": "Mo50S99O", "nearest_dopants_apart_ang": 12.4, "vectors_ang": [[0.0, 0.0, -12.436], [7.933, -13.74, 0.0], [-7.933, -13.74, 0.0]]}, "structure": {"method": "r²SCAN+rVV10 in VASP 6.6.1 (our patched build), on a k-mesh of 3×3×3, through Γ, with our own optimiser. PBEsol first relaxed 6 starts with no symmetry in a cell of 72 atoms: the dopant on its site, with its neighbours moved out or in, with a bond broken in either of two ways, and shaken. r²SCAN+rVV10 then relaxed the lowest few there, each with the symmetry that it nearly had, and the best once more with no symmetry and a bond stretched. The lowest, and up to three others that might be lower at this concentration, were then relaxed in this cell. A form with less symmetry is taken only if it's lower by about 0.03 eV. In r²SCAN+rVV10, a dopant whose valence differs from the replaced atom's began with a moment, and unless one is given lost it, or was lower without it. A hybrid's own relaxation, which wasn't run, might trap a carrier that this leaves free.", "site": "S site, beside 3 Mo", "point_group": "3m", "keeps_the_site's_symmetry": true, "dopant's_move_ang": 0.52, "bonds_ang": ["Mo 2.066", "Mo 2.066", "Mo 2.066"], "the_replaced_atom's_bonds_ang": ["Mo 2.405", "Mo 2.405", "Mo 2.405"], "atoms_near_the_dopant_ang": ["O 0.000 0.000 0.000", "Mo 0.000 1.756 1.087", "Mo -1.521 -0.878 1.087", "Mo 1.521 -0.878 1.087", "S 0.000 0.000 2.735", "S -1.557 -2.690 -0.506", "S 1.551 2.694 -0.506", "S 1.557 -2.690 -0.506", "S 3.109 -0.003 -0.506", "S -1.551 2.694 -0.506", "S -3.109 -0.003 -0.506", "Mo 0.000 -3.646 1.049", "Mo 3.157 1.823 1.049", "Mo -3.157 1.823 1.049", "S 0.000 1.828 -3.614", "S -1.583 -0.914 -3.614", "S 1.583 -0.914 -3.614", "S -1.593 -2.734 2.606", "S 1.571 2.746 2.606", "S 1.593 -2.734 2.606", "S 3.164 -0.013 2.606", "S -1.571 2.746 2.606", "S -3.164 -0.013 2.606"]}, "lattice_strain": {"method": "r²SCAN+rVV10 in VASP 6.6.1 (our patched build): the doped cell's stress, less the undoped cell's and corrected for the plane waves' cutoff and the forces left on its atoms, over the host's stiffness. This is the strain that would free the cell, to first order, averaged over the dopant's orientations. It includes the free carriers' own effect. The bands below are at the undoped lattice, and the gap's further change is the undoped host's under this strain, in r²SCAN+rVV10.", "known_error": "Against measured lattices, for 17 dopants in Si, Ge, diamond, GaAs, GaSb and two oxides, the median error in the strain over the dopants' density was 0.25 Å³, or 9%, with every sign right, which passed our check. In those oxides, Nb's in SrTiO₃ was 1% too large, and Sn's in In₂O₃ 37% too small. It has no layered host.", "mean_linear_strain_percent": -0.077, "by_axis_percent": {"across c": -0.137, "along c": 0.042}, "linear_strain_over_the_dopants'_density_ang3": -2.1, "gap's_further_change_eV": 0.005}, "bands": {"method": "Each method is a self-consistent run in VASP 6.6.1 (our patched build) on the structure above, with a Gaussian smearing of 0.08 eV and no spin–orbit coupling. Our own script unfolds its orbitals by projecting them on the host's Bloch states. A doped cell's band edge is where most of the weight of the host's edge state has gone, so the dopant's own states may lie in the gap beyond it. Where the dopant splits degenerate states, an edge or valley is the mean of those that fold onto one k-point of the cell. Changes are from the same cell with no dopant, and an edge's own shift is against the mean potential at the cores of the host's atoms beyond the dopant's neighbours. A share on an atom is that of the weight within all the atoms' spheres. Carriers count as free where over half of their orbital (or 35%, if that gives a whole number of them) lies on the host's few states nearest the edge, or nearly all on its nearest dozen, and the edge itself holds some. Two filled orbitals that share one such state evenly count as one. The plane waves reach 430 eV, with the PAW files Mo_sv, O_GW and S_GW. The array folds host states near the conduction edge onto each other, and the dopant's self-consistent potential mixes them. The scattering potential is the root-mean-square matrix element between those that first become nearly level, about 0.01 eV from the edge and 0.79 Å⁻¹ apart, times the cell's volume. Where a second band is nearly level at the same wavevector, the mean includes the element with it too, which may be zero by symmetry. In the Born approximation the rate of scattering between them goes as its square. It isn't a mobility, and says nothing of scattering between other states. It's left out where the dopant mixes them strongly with further levels.", "known_error": "It missed our check on the differences between one host's dopants. In our tests on F in ZnO and Al in Si, a cutoff of 620 eV with finer grids moved the meta-GGAs' change of gap, Fermi level and mass by at most 1%. For Al in 54 atoms of Si, a finer k-mesh moved HSE06's by 3%, 1% and under 1%. The array's shape matters. For 147 dopants in two shapes of cell, scaled to one concentration, r²SCAN's change of gap differed by a median of 0.012 eV (28% of it), and for one in ten by over 0.04 eV, or more than its own size.", "r²SCAN, a meta-GGA": {"k_mesh": "3×3×3, through Γ", "spin": "It was run without spin.", "outcome": "It gives no free carriers.", "undoped_gap_eV": 1.03, "gap_change_eV": 0.003, "conduction_edge": {"shift_eV": 0.014, "weight_kept_percent": 98, "on_the_dopant_percent": 0.2}, "valence_edge": {"shift_eV": 0.011, "weight_kept_percent": 99, "on_the_dopant_percent": 0.5}, "gap_between_the_cell's_filled_and_empty_bands_at_the_k_points_run_eV": 1.032, "next_valleys": [{"band": "conduction", "at": "K", "from_the_edge_when_undoped_eV": 0.065, "change_eV": -0.034}], "conduction_band_at_the_level_that_one_electron_for_each_dopant_would_reach": {"slope_over_the_undoped_band's": 0.97, "at_each_pair_of_k_points": [0.98, 0.97], "with_only_the_seven_nearest_put_down_to_the_array": 0.97, "with_the_array's_own_slowing": 0.97, "weight_kept_percent": 98, "on_the_dopant_percent": 0.2, "on_the_replaced_atom_when_undoped_percent": 0.3}, "scattering_potential_for_electrons_eV_ang3": 6.0}, "TASK, a meta-GGA made for band gaps": {"k_mesh": "3×3×3, through Γ", "spin": "It was run without spin.", "outcome": "It gives no free carriers.", "undoped_gap_eV": 1.226, "gap_change_eV": 0.002, "conduction_edge": {"shift_eV": 0.013, "weight_kept_percent": 98, "on_the_dopant_percent": 0.2}, "valence_edge": {"shift_eV": 0.012, "weight_kept_percent": 99, "on_the_dopant_percent": 0.5}, "gap_between_the_cell's_filled_and_empty_bands_at_the_k_points_run_eV": 1.097, "next_valleys": [{"band": "conduction", "at": "K", "from_the_edge_when_undoped_eV": -0.071, "change_eV": -0.034}], "conduction_band_at_the_level_that_one_electron_for_each_dopant_would_reach": {"slope_over_the_undoped_band's": 1.02, "at_each_pair_of_k_points": [1.04, 1.0], "with_only_the_seven_nearest_put_down_to_the_array": 0.99, "with_the_array's_own_slowing": 0.89, "weight_kept_percent": 81, "on_the_dopant_percent": 0.2, "on_the_replaced_atom_when_undoped_percent": 0.3}, "scattering_potential_for_electrons_eV_ang3": 5.0, "notes": ["The cell's own gap is narrower than that between these edges, since other states lie between them.", "In this method the undoped conduction band has another state 0.07 eV further into the gap than the edge that is followed, and so a narrower gap than is given."]}, "LAK, a meta-GGA made for gaps and bonding": {"k_mesh": "3×3×3, through Γ", "spin": "It was run without spin.", "outcome": "It gives no free carriers.", "undoped_gap_eV": 1.081, "gap_change_eV": 0.002, "conduction_edge": {"shift_eV": 0.013, "weight_kept_percent": 98, "on_the_dopant_percent": 0.2}, "valence_edge": {"shift_eV": 0.011, "weight_kept_percent": 99, "on_the_dopant_percent": 0.5}, "gap_between_the_cell's_filled_and_empty_bands_at_the_k_points_run_eV": 1.063, "next_valleys": [{"band": "conduction", "at": "K", "from_the_edge_when_undoped_eV": 0.039, "change_eV": -0.033}], "conduction_band_at_the_level_that_one_electron_for_each_dopant_would_reach": {"slope_over_the_undoped_band's": 0.97, "at_each_pair_of_k_points": [0.98, 0.97], "with_only_the_seven_nearest_put_down_to_the_array": 0.97, "with_the_array's_own_slowing": 0.97, "weight_kept_percent": 98, "on_the_dopant_percent": 0.2, "on_the_replaced_atom_when_undoped_percent": 0.3}, "scattering_potential_for_electrons_eV_ang3": 5.0}, "no_result": {"HSE06": "It wasn't run in this cell."}, "agreement": "The methods agree on the number of free carriers. At the undoped lattice the gap changes by no more than 0.01 eV in r²SCAN, TASK and LAK."}, "run_times": ["PBEsol relaxation of a doped cell in VASP, 6 runs (72 atoms): 742 to 1,607 s each on 8 vCPUs (AMD EPYC).", "r²SCAN+rVV10 relaxation of a doped cell in VASP, 3 runs (72 to 150 atoms): 1,325 to 6,134 s each on 32 vCPUs (AMD EPYC).", "r²SCAN bands of the doped cell in VASP (150 atoms): 3,376 s on 32 vCPUs (AMD EPYC).", "r²SCAN bands of the undoped cell in VASP (150 atoms): 3,278 s on 32 vCPUs (AMD EPYC).", "TASK bands of the doped cell in VASP (150 atoms): 5,272 s on 32 vCPUs (AMD EPYC).", "TASK bands of the undoped cell in VASP (150 atoms): 3,576 s on 32 vCPUs (AMD EPYC).", "LAK bands of the doped cell in VASP (150 atoms): 3,485 s on 32 vCPUs (Intel Xeon).", "LAK bands of the undoped cell in VASP (150 atoms): 4,020 s on 32 vCPUs (AMD EPYC).", "r²SCAN+rVV10 stress of the doped cell in VASP (150 atoms): 7,441 s on 32 vCPUs (AMD EPYC).", "r²SCAN+rVV10 stress of the undoped cell in VASP (150 atoms): 2,987 s on 32 vCPUs (AMD EPYC)."]}